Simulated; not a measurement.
{"formula": "CaHf(PO4)2", "space_group": "Pnma", "property": "band gap", "method": {"name": "HSE06, without phonons or spin–orbit coupling, but for the values that name the coupling", "program": "dft"}, "notes": ["HSE06's band edges were sought on its k-mesh, at points where the ground state's bands lie at or near their edges, and where its own levels pointed to a narrower gap. So a place that symmetry doesn't fix is usually taken from those bands, and is only rough.", "The change that spin–orbit coupling makes to the gap is from HSE06 made self-consistent with it.", "Coordinates of k are in the reciprocal axes of the conventional cell."], "values": {"band_gap_eV": 7.1, "gap_type": "indirect", "valence_top_at": "near k = (0.43, 0, 0)", "conduction_bottom_at": "zone-boundary point k = (0, 0.5, 0.5)", "least_direct_gap_eV": 7.19, "least_direct_gap_at": "near k = (0.43, 0, 0)", "band_gap_with_spin_orbit_eV": 7.07, "least_direct_gap_with_spin_orbit_eV": 7.16}, "structure": {"cell": {"a": 6.218, "b": 6.709, "c": 14.532}, "sites": [["Ca", "4c", 0.0549, 0.25, 0.1482], ["Hf", "4c", 0.1762, 0.25, 0.6092], ["P", "4c", 0.0443, 0.25, 0.3843], ["P", "4c", 0.1324, 0.25, 0.8527], ["O", "4c", 0.1716, 0.25, 0.749], ["O", "4c", 0.1846, 0.25, 0.2982], ["O", "4c", 0.2002, 0.25, 0.4676], ["O", "4c", 0.3436, 0.25, 0.9042], ["O", "8d", 0.0167, 0.5769, 0.119], ["O", "8d", 0.108, 0.5683, 0.6126]], "relaxed_in": "r²SCAN", "starting_structure": "a guess, made by putting other elements into another crystal's structure, and relaxing or resizing it with learned potentials"}, "ground_state": {"method": "r²SCAN", "program": "dft", "energy_above_hull_meV_per_atom": 0, "band_gap_eV": 5.85, "band_gap_with_spin_orbit_eV": 5.81, "magnetic_order": "none"}, "notes_on_the_results": {"on_the_method": {"known_error": "In our tests on 19 crystals other than halides to which it gave over 6 eV, HSE06 missed the measured gap, mostly an edge of absorption, by 0.65 eV on average, and was usually too narrow."}}, "run_times": {"this_property": ["HSE06 single point with band energies, 2 runs (48 atoms, 8 k-points): 44 s (bands at 2 k-points) and 73 s (bands at 6 k-points) on 16 vCPUs (Intel Xeon).", "HSE06+SOC single point with band energies (48 atoms, 8 k-points, bands at 2 k-points): 2.5 min on 32 vCPUs (AMD EPYC).", "Together these used 1.9 vCPU-hours."]}}